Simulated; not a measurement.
{"formula": "VMoNiIr", "space_group": "Pmmm", "property": "Mössbauer parameters", "of": {"nucleus": "193Ir"}, "method": {"name": "r²SCAN", "program": "dft", "known_error": "These runs use's own PAW data, which differ from the ground state's."}, "notes": ["Spin–orbit coupling is left out, which can move the gradients at and beside Ir. In our tests it moved some heavy elements' by next to nothing, and Bi's in Bi₂Se₃ by over half.", "Where the asymmetry is near 1, the signs and Vzz's axis say little."], "values": {"sites": {"Ir": {"isomer_shift_mm_per_s": 1.65, "quadrupole_splitting_mm_per_s": 1.18, "Vzz_1e21_V_per_m2": 6.61, "asymmetry": 1.0}}}, "structure": {"cell": {"a": 3.661, "b": 3.765, "c": 3.839}, "sites": [["V", "1a", 0, 0, 0], ["Mo", "1f", 0.5, 0.5, 0], ["Ni", "1g", 0, 0.5, 0.5], ["Ir", "1d", 0.5, 0, 0.5]], "relaxed_in": "r²SCAN", "starting_structure": "a calculated one from the Alexandria database"}, "ground_state": {"method": "r²SCAN", "program": "dft", "energy_above_hull_meV_per_atom": 40, "magnetic_order": "none"}, "notes_on_the_results": {"notes": ["The parameters are for atoms at rest. Velocities are for the γ ray of 73 keV. The splitting has the sign of eQVzz, for the ground level's tabulated quadrupole moment Q of +751 mb (Stone, IAEA, INDC(NDS)-0833, 2021).", "At Ir the asymmetry is so near 1 that the quadrupole splitting and Vzz have no sign.", "By Löwdin's projections in the DFT code, Ir's d orbitals hold 7.92 electrons, and dxy + dx²−y² − (dxz + dyz)/2 − dz² is +0.05, with z along the axis of Vzz. These counts move charge from anions to cations, so they compare only between sites with like neighbours, and to about 0.03 electron. A positive imbalance makes Vzz more positive, but uneven p orbitals, which aren't counted, often outweigh it.", "The isomer shift is against Ir metal, from the density at the nucleus by a straight line that is fitted to the measured shifts of 7 sites. So few sites make the known error itself unsure, and five of them are complex ions, which we calculated in salts of our own choice."]}, "run_times": {"this_property": ["r²SCAN single point with electric field gradients (4 atoms, 18,480 k-points): 3.5 min on 4 vCPUs (Intel Xeon).", "r²SCAN single point with electric field gradients on a coarser k-mesh as a check (4 atoms, 7,200 k-points): 95 s on 4 vCPUs (Intel Xeon).", "r²SCAN single point (4 atoms, 4,004 k-points): 46 s on 4 vCPUs (AMD EPYC).", "Together these used 24 vCPU-minutes."]}}